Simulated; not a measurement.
{"material": "amorphous Co₆₉Fe₁₇Ta₁₄", "nominal_atomic_percent": {"Co": 69.0, "Fe": 17.0, "Ta": 14.0}, "how_its_cells_were_made": "The learned potential PET-OMat-S 1.0 cooled 4 melts of about 100 atoms (starting temperature 1900 to 2300 K) at 15 to 160 K/ps, with its pressure corrected to DFT's, to 45% of their starting temperature, and then to 300 K in a few ps. VASP, in r²SCAN at one k-point, with collinear spin from a ferromagnetic start, then relaxed each glass's atoms and volume at 0 K. So fast a quench leaves more disorder than a real glass has, and the composition may really crystallise or unmix.", "cell": "Number 3 of 4. One cell's values scatter about the glass's.", "atoms_in_the_cell": {"Co": 68, "Fe": 17, "Ta": 14}, "structure": {"method": "A learned potential's quench, relaxed in r²SCAN by VASP.", "cubic_cell_side_angstrom": 10.597, "positions_angstrom": {"Co": [[2.77, 0.18, 5.9], [4.84, 5.45, 6.34], [0.63, 0.11, 10.31], [9.04, 9.83, 4.18], [10.15, 8.71, 0.5], [9.24, 3.72, 1.99], [7.2, 4.26, 6.2], [3.54, 9.32, 3.62], [7.38, 6.48, 5.91], [3.79, 3.14, 2.56], [1.61, 8.51, 6.87], [5.28, 3.64, 4.64], [5.43, 7.83, 6.75], [2.61, 0.74, 3.14], [0.15, 6.78, 7.62], [0.94, 2.07, 6.76], [7.91, 7.94, 7.71], [9.51, 5.53, 5.53], [5.84, 8.23, 9.0], [8.28, 9.18, 1.82], [7.02, 0.37, 4.91], [5.66, 6.99, 4.36], [2.39, 3.75, 0.43], [9.23, 1.3, 5.3], [2.88, 10.5, 10.0], [8.07, 1.12, 2.73], [3.85, 4.51, 8.98], [1.89, 9.38, 1.61], [5.18, 5.21, 2.84], [6.09, 3.79, 9.99], [1.57, 0.02, 8.09], [2.55, 5.4, 2.14], [1.24, 7.13, 1.08], [4.55, 4.54, 0.84], [6.43, 3.13, 2.01], [7.43, 1.84, 6.79], [0.17, 10.41, 6.27], [1.01, 3.99, 5.22], [8.83, 5.58, 7.92], [9.27, 6.64, 1.69], [3.89, 1.08, 8.04], [9.97, 3.95, 9.46], [7.9, 3.51, 8.52], [4.94, 1.5, 5.77], [3.04, 3.42, 6.8], [3.16, 6.19, 0.04], [1.55, 5.45, 9.29], [4.22, 10.18, 1.48], [2.22, 1.4, 1.05], [6.29, 9.26, 3.16], [9.0, 0.37, 0.25], [3.86, 6.87, 8.43], [9.66, 3.27, 4.17], [3.01, 2.4, 4.75], [8.53, 10.2, 6.82], [3.84, 8.4, 10.39], [1.99, 7.36, 3.39], [9.33, 3.33, 6.57], [0.35, 4.91, 0.91], [7.95, 7.54, 10.26], [7.37, 2.62, 4.49], [6.86, 6.97, 2.01], [8.12, 2.51, 0.34], [8.35, 7.47, 3.8], [1.03, 6.68, 5.3], [0.84, 1.37, 4.55], [5.57, 6.43, 10.6], [6.62, 0.56, 1.02]], "Fe": [[7.21, 8.74, 5.43], [3.65, 9.22, 7.87], [6.11, 8.79, 0.74], [0.02, 2.37, 0.43], [0.04, 5.55, 3.33], [0.53, 4.39, 7.46], [6.87, 1.48, 9.29], [10.08, 6.52, 9.87], [9.72, 8.07, 5.82], [5.16, 10.37, 9.76], [1.3, 9.43, 4.48], [10.45, 8.26, 2.92], [2.47, 5.77, 6.98], [1.71, 8.04, 9.43], [4.9, 9.69, 5.32], [3.38, 7.67, 5.51], [7.66, 9.75, 9.51]], "Ta": [[1.9, 2.49, 9.04], [7.65, 5.03, 3.54], [4.21, 7.48, 2.15], [3.12, 5.1, 4.42], [10.58, 0.39, 2.35], [5.25, 1.16, 3.23], [10.05, 9.1, 8.54], [1.28, 3.17, 2.75], [5.41, 3.07, 7.63], [6.35, 5.79, 8.33], [6.13, 10.39, 7.4], [9.57, 1.46, 8.45], [4.51, 2.05, 0.18], [7.9, 5.07, 0.33]]}}, "density": {"method": "The volume that VASP's r²SCAN gave after the learned potential's quench.", "known_error": "Against 31 measured amorphous metals it was 3% high on average, and its root-mean-square error in a change was 9%.", "g_per_cm3": 10.5}}